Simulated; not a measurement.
{"formula": "La4Rh3Ga16", "space_group": "P4/mmm", "property": "relaxed structure and formation energy", "method": {"name": "r²SCAN", "program": "dft", "known_error": "On alloys and other crystals with few anions or none in our tests, it missed measured formation enthalpies by 0.05 eV per atom and volumes by 1.5% on average. Its competing phases and elements may have used any of our builds. Put on one zero, their energies agreed within 0.13 meV per atom in nine of ten, but about one magnetic run in fifty ended in another state."}, "notes": ["A learned potential took the relaxation's first steps, and DFT finished it. No distortion of lower symmetry was looked for, except any that an order of spins or orbitals brings, so the crystal may be unstable against one.", "The hull is built from a list of measured and predicted phases of these elements, in the same method. Most of those were relaxed by a learned potential and then loosely by DFT, which in a few left the potential's cell as it was.", "In our tests the cohesive energies of 22 transition metals missed by 0.4 eV per atom on average, and a compound carries its elements' errors in proportion.", "The states at the Fermi level are averaged over about 0.1 eV.", "A label such as Rh1 counts that element's sites, in the structure's order.", "The formation energy is relative to double hcp La, fcc Rh and α-Ga.", "Our list of phases has no other structure of this formula, so none was compared."], "values": {"formation_energy_eV_per_atom": -0.676, "energy_above_hull_meV_per_atom": 30, "cohesive_energy_eV_per_atom": 4.04, "band_gap_eV": 0.0, "states_at_fermi_level_per_eV_per_atom": 0.18, "unenhanced_sommerfeld_coefficient_mJ_per_K2_per_mol_of_atoms": 0.42, "density_g_per_cm3": 7.33, "volume_Å3_per_atom": 19.49, "magnetic_order": "none", "dimensions_of_bonding": 3, "is_polar": false, "nearest_neighbours_Å": {"Rh–Ga": 2.55, "Ga–Ga": 2.61, "La–Ga": 3.11}, "neighbours": {"La": "12 Ga at 3.11 to 3.17 Å and 1 Rh at 3.49 Å", "Rh1": "6 Ga (4 at 2.55 and 2 at 2.59 Å) [octahedron]", "Rh2": "8 Ga at 2.57 Å and 2 La at 3.49 Å", "Ga1 and Ga3": "1 Rh at 2.55 to 2.59 Å, 4 Ga at 2.64 to 2.86 Å and 4 La at 3.14 to 3.17 Å", "Ga2": "8 Ga (4 at 2.86 and 4 at 3.19 Å) and 4 La at 3.13 Å [cuboctahedron]", "Ga4": "2 Rh at 2.57 Å, 7 Ga at 2.61 to 3.19 Å and 2 La at 3.11 Å"}, "lowest_mixture_of_other_formulas": [{"formula": "La2Rh3Ga9", "space_group": "Cmcm", "share_of_atoms": 0.51, "formation_energy_eV_per_atom": -0.75, "structure_is_by_analogy": true}, {"formula": "La2RhGa10", "space_group": "I4/mmm", "share_of_atoms": 0.274, "formation_energy_eV_per_atom": -0.608, "structure_is_by_analogy": true}, {"formula": "La3Ga8", "space_group": "Immm", "share_of_atoms": 0.216, "formation_energy_eV_per_atom": -0.727, "structure_is_from": "Alexandria"}], "energy_above_that_mixture_meV_per_atom": 30}, "structure": {"cell": {"a": 6.249, "c": 11.481}, "sites": [["La", "4i", 0, 0.5, 0.1958], ["Rh", "1a", 0, 0, 0], ["Rh", "2e", 0, 0.5, 0.5], ["Ga", "2g", 0, 0, 0.2258], ["Ga", "2h", 0.5, 0.5, 0.1887], ["Ga", "4j", 0.2884, 0.2884, 0], ["Ga", "8r", 0.2458, 0.2458, 0.3862]], "relaxed_in": "r²SCAN", "before_relaxation": {"source": "a calculated one from the Alexandria database", "space_group": "P4/mmm", "cell": {"a": 6.294, "c": 11.511}, "sites": [["La", "4i", 0, 0.5, 0.1944], ["Rh", "1a", 0, 0, 0], ["Rh", "2e", 0, 0.5, 0.5], ["Ga", "2g", 0, 0, 0.2253], ["Ga", "2h", 0.5, 0.5, 0.1958], ["Ga", "4j", 0.2878, 0.2878, 0], ["Ga", "8r", 0.2484, 0.2484, 0.3846]]}}, "notes_on_the_results": {"notes": ["No lower state came from starting with parallel spins."]}, "run_times": {"relaxation_and_ground_state": ["The learned potential PET-MAD, first guess at the structure, which DFT may not use (23 atoms): 12 s on 4 vCPUs (AMD EPYC).", "r²SCAN single point, 2 runs (23 atoms): 24 s (72 k-points, light settings) and 38 s (32 k-points, spin-polarised) on 4 vCPUs (Intel Xeon).", "r²SCAN single point, 3 runs (23 atoms): from 15 s (72 k-points, spin-polarised, light settings) to 19 s (192 k-points) on 16 vCPUs (Intel Xeon), summing to 50 s.", "r²SCAN relaxation (23 atoms, 100 k-points, 6 steps): 25 s on 16 vCPUs (Intel Xeon).", "r²SCAN single point with band energies (23 atoms, 100 k-points, bands at 78 k-points): 54 s on 16 vCPUs (Intel Xeon).", "Together these used 39 vCPU-minutes."]}}